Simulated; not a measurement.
{"formula": "MnNiSb", "space_group": "F-43m", "property": "sound speeds, the Debye temperature, and rough estimates of the thermal conductivity", "method": {"name": "Christoffel's equation for sound, starting from the crystal as relaxed in AM05", "program": "VASP 6.6.1", "run_in": "AM05", "by_quantity": ["Debye temperature, longitudinal speed of sound, transverse speed of sound: AM05, from the elastic constants"], "in_general": "The elastic constants, from strained cells in the ground state's own method, give the speeds and the Debye temperature. Cahill's model gives the conductivity of a glass, and Slack's formula a rough one for the crystal, with no scattering calculated and the anharmonicity guessed from Poisson's ratio. In our test on 51 measured crystals, with r²SCAN's elastic constants, Slack's was typically off by a factor of 2.6, either way. The ground state's own program gives the stresses. Our own scripts fit the elastic constants to them, and apply the published formulas."}, "structure": {"cell": {"a": 5.815}, "sites": [["Mn", "4a", 0, 0, 0], ["Ni", "4c", 0.25, 0.25, 0.25], ["Sb", "4b", 0.5, 0.5, 0.5]], "relaxed_in": "AM05", "starting_structure": "a measured one from the Crystallography Open Database"}, "values": {"longitudinal_sound_speed_of_a_polycrystal_in_km/s": 5.04, "shear_sound_speed_of_a_polycrystal_in_km/s": 2.65, "Debye_mean_of_the_sound_speeds_in_km/s": 2.96, "highest_sound_speed_in_any_direction_in_km/s": 5.13, "lowest_sound_speed_in_any_direction_in_km/s": 2.48, "acoustic_impedance_of_a_polycrystal_in_MRayl": 40.1, "Debye_temperature_from_the_elastic_constants_in_K": 347, "least_lattice_thermal_conductivity_at_300_K_by_Cahill's_model_in_W/(m_K)": 0.81, "lattice_thermal_conductivity_at_300_K_by_Slack's_formula_in_W/(m_K)": null}, "notes_on_the_results": {"notes": ["Sound, from the elastic constants by VASP's AM05: in a polycrystal 5.04 km/s lengthwise and 2.65 in shear, from a bulk modulus of 128 GPa, a shear modulus of 55.9 GPa and a density of 7.95 g/cm³. Its acoustic impedance is 40.1 MRayl.", "The three waves' speeds in km/s are 4.93, 2.77 and 2.77 along a. Over all directions they range from 2.48 to 5.13.", "Debye temperature: 347 K, from a mean speed of 2.96 km/s, which is over the single crystal's directions and weights the slowest waves most.", "Cahill's model gives 0.81 W/(m K) at 300 K for the conductivity that its lattice would have as a glass, which is roughly the least that it could have.", "In AM05 it is a metal, whose electrons carry and scatter heat, so Slack's estimate is left out."]}, "run_times": {"this_calculation": ["The learned potential PET-OMat, finite-difference Hessian to precondition DFT's relaxation, 3 runs (3 atoms): 1 to 12 s each on 4 vCPUs (Intel Xeon), summing to 25 s.", "VASP, AM05 relaxation in a fixed cell for the elastic constants, 3 runs (3 atoms, 18×18×18 k-mesh, spin-polarised): from 94 s (1 step) to 14 min (3 steps) on 16 vCPUs (Intel Xeon), summing to 29 min.", "Together these used 7.8 vCPU-hours."]}}